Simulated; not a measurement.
{"formula": "Ag4CoF7", "space_group": "P-1", "property": "refractive index and optical absorption", "method": {"name": "r²SCAN+U by independent particles, moved to HSE06's gap, without excitons, local fields, phonons or spin–orbit coupling", "program": "dft", "known_error": "We have no test on magnets, and in our tests on 54 other crystals with direct gaps over 1.2 eV, it missed the refractive index measured below the gap by 3% on average."}, "notes": ["HSE06 can hold up moments and open a false gap in a compound that is really a metal, as many with one d electron or a mixed valence are.", "The onsets share the error of HSE06's gap. In our tests on 44 magnetic insulators of 3d metals, HSE06 missed the measured gap, mostly an edge of absorption, by 0.7 eV on average, and was usually too wide.", "The remaining notes are on the crystal's structure and ground state.", "In our tests on five chlorides and bromides, the gap in r²SCAN with a U was up to 1.5 eV too narrow. We have tested no fluoride, whose gap may be several eV too narrow.", "r²SCAN+U can choose the wrong magnetic order, or give one to a crystal that really has none."], "caution": "Some of these results are doubtful; see the notes after them.", "values": {"refractive_index_at_long_wavelengths": 1.95, "electronic_permittivity": 3.81, "refractive_index_at_589_nm": 2.03, "refractive_index_at_589_nm_by_polarisation": {"at 44° from c": 1.89, "at 41° from a": 1.92, "at 21° from b": 2.29}, "birefringence_at_long_wavelengths": 0.17, "birefringence_at_589_nm": 0.409, "abbe_number": null, "onset_of_direct_absorption_at_1_per_μm_eV": 1.69, "onset_above_band_gap_eV": 0.04, "onset_of_direct_absorption_at_10_per_μm_eV": 1.73, "direct_absorption_at_589_nm_per_μm": 12, "efficiency_of_an_ideal_solar_cell_0.5_μm_thick_by_direct_absorption_percent": 28.2}, "structure": {"cell": {"a": 3.981, "b": 5.311, "c": 8.082, "alpha": 79.2, "beta": 81.53, "gamma": 89.22}, "sites": [["Ag", "2i", 0.2518, 0.811, 0.3981], ["Ag", "2i", 0.4609, 0.4211, 0.184], ["Co", "1a", 0, 0, 0], ["F", "1d", 0.5, 0, 0], ["F", "2i", 0.0294, 0.3376, 0.8629], ["F", "2i", 0.06, 0.8749, 0.7966], ["F", "2i", 0.2948, 0.2732, 0.4725]], "relaxed_in": "r²SCAN+U (U = 2.3 eV on Co)", "starting_structure": "a calculated one from the Alexandria database"}, "ground_state": {"method": "r²SCAN+U", "program": "dft", "energy_above_hull_meV_per_atom": 35, "magnetic_order": "antiferromagnetic"}, "notes_on_the_results": {"notes": ["Every transition is moved up by 1.28 eV, which makes the least direct gap 1.69 eV, as in HSE06. The band gap in HSE06 is 1.65 eV, and without phonons nothing is absorbed between the two.", "The transition across r²SCAN+U's least direct gap is forbidden or nearly so: its Kane energy 2|p|²/m is under 0.01 eV. No transition at that point up to 3.0 eV higher has a mean Kane energy of 1 eV. But absorption is strong just above that gap, so the transition across the least direct gap doesn't describe the edge.", "The polarisations' onsets lie close together: their spread, from where one reaches 1 per μm to where all do, is 0.04 eV.", "Up to 9 eV, the mean ε₂, smoothed by 0.1 eV, has peaks of 2.0 at 1.8 eV, 2.3 at 6.9 eV and 2.2 at 8.3 eV.", "Light of 589 nm lies above the direct gap, so the index there is the real part of a complex one, which we haven't tested and which can change fast with the wavelength. The mean index doesn't rise from 656 nm to 486, where it is 1.97 and 1.76, so it has no Abbe number.", "Sunlight (AM1.5G) offers 24.1 mA/cm² above the band gap of 1.65 eV, of which a film 500 nm thick on a mirror, with no reflection at its front, absorbs 22.7. With only the radiative loss of a perfect absorber with that gap, a film's efficiency would be 28.2%. That is as uncertain as the absorption near the edge.", "The shift exceeds the gap that it corrects, so the strength of the absorption near the edge is uncertain. Where that absorption is strong, the index is uncertain too, even at long wavelengths. In a magnet one shift for all transitions is crude, and those within an ion's own shell, which colour many such crystals, are missing.", "The remaining notes are on the crystal's structure and ground state.", "The crystal's relaxation began in space group C2/m with 12 atoms in the primitive cell, and didn't keep that symmetry."]}, "run_times": {"this_property": ["HSE06 single point with band energies (24 atoms, 24 k-points, bands at 8 k-points, spin-polarised): 2.3 min on 16 vCPUs (AMD EPYC).", "r²SCAN+U single point with independent-particle optics (24 atoms, 128 k-points, 224 bands, k·p interpolation between the k-points, spin-polarised): 2.6 min on 16 vCPUs (AMD EPYC).", "r²SCAN+U single point with independent-particle optics (24 atoms, 128 k-points, 1 k-point for the optics, 38 empty bands, spin-polarised): 1.7 min on 16 vCPUs (AMD EPYC).", "Together these used 1.8 vCPU-hours."]}}